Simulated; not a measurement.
{"formula": "PdPO4·H2O", "space_group": "C2/c", "property": "refractive index and optical absorption", "method": {"name": "r²SCAN by independent particles, moved to HSE06's gap, without excitons, local fields, phonons or spin–orbit coupling", "program": "dft", "known_error": "We have no test on magnets, and in our tests on 54 other crystals with direct gaps over 1.2 eV, it missed the refractive index measured below the gap by 3% on average."}, "notes": ["The onsets share the error of HSE06's gap. In our one test on a magnet of a 4d or 5d metal HSE06's gap was about 2 eV wider than the measured one, and in 44 magnetic insulators of 3d metals it missed by 0.7 eV on average.", "The remaining notes are on the crystal's structure and ground state.", "r²SCAN can choose the wrong magnetic order, or give one to a crystal that really has none."], "caution": "Some of these results are doubtful; see the notes after them.", "values": {"refractive_index_at_long_wavelengths": 2.08, "electronic_permittivity": 4.33, "refractive_index_at_589_nm": 2.25, "refractive_index_at_589_nm_by_polarisation": {"along b": 2.14, "at 19° from a": 2.22, "at 41° from c": 2.38}, "birefringence_at_long_wavelengths": 0.102, "birefringence_at_589_nm": 0.24, "abbe_number": 5.6, "onset_of_direct_absorption_at_1_per_μm_eV": 2.88, "onset_above_band_gap_eV": 0.12, "onset_of_direct_absorption_at_10_per_μm_eV": 2.92, "direct_absorption_at_589_nm_per_μm": 0, "efficiency_of_an_ideal_solar_cell_0.5_μm_thick_by_direct_absorption_percent": 6.0}, "structure": {"cell": {"a": 6.931, "b": 7.553, "c": 7.466, "beta": 112.26}, "sites": [["Pd", "4c", 0.25, 0.25, 0], ["H", "8f", 0.0901, 0.0298, 0.7047], ["P", "4e", 0, 0.4197, 0.25], ["O", "4e", 0, 0.8942, 0.25], ["O", "8f", 0.0161, 0.304, 0.0873], ["O", "8f", 0.1999, 0.4653, 0.8297]], "relaxed_in": "r²SCAN", "starting_structure": "a guess, made by putting other elements into another crystal's structure, and relaxing or resizing it with learned potentials"}, "ground_state": {"method": "r²SCAN", "program": "dft", "energy_above_hull_meV_per_atom": 0, "magnetic_order": "antiferromagnetic"}, "notes_on_the_results": {"notes": ["Every transition is moved up by 1.52 eV, which makes the least direct gap 2.77 eV, as in HSE06. That is also its band gap, to within 0.02 eV.", "The transition across r²SCAN's least direct gap is forbidden or nearly so: its Kane energy 2|p|²/m is under 0.01 eV. The first transition at that point whose mean Kane energy is 1 eV or more lies 1.87 eV higher.", "Some polarisation reaches 1 per μm at 2.86 eV, and at 3.10 eV all of them do, a spread of 0.24 eV. The first polarisation lies at 53° from a and the last at 30° from a, 83° apart.", "Up to 10 eV, the mean ε₂, smoothed by 0.1 eV, has peaks of 5.3 at 3.0 eV, 5.2 at 4.7 eV and 1.4 at 9.5 eV.", "Sunlight (AM1.5G) offers 3.5 mA/cm² above the band gap of 2.75 eV, of which a film 500 nm thick on a mirror, with no reflection at its front, absorbs 2.7. With only the radiative loss of a perfect absorber with that gap, a film's efficiency would be 6.0%. That is as uncertain as the absorption near the edge.", "The shift exceeds the gap that it corrects, so the strength of the absorption near the edge is uncertain. Where that absorption is strong, the index is uncertain too, even at long wavelengths. In a magnet one shift for all transitions is crude, and those within an ion's own shell, which colour many such crystals, are missing.", "The remaining notes are on the crystal's structure and ground state.", "Without a U, the gap in r²SCAN of a compound with moments on an open d shell can be several times too narrow."]}, "run_times": {"this_property": ["HSE06 single point with band energies (36 atoms, 3×3×3 k-mesh, bands at 8 k-points, spin-polarised): 77 s on 16 vCPUs (Intel Xeon).", "r²SCAN single point with independent-particle optics (36 atoms, 120 k-points, 60-point k-mesh for the optics, 218 bands, k·p interpolation between the k-points, spin-polarised): 78 s on 16 vCPUs (AMD EPYC).", "r²SCAN single point with independent-particle optics (36 atoms, 120 k-points, 1 k-point for the optics, 64 empty bands, spin-polarised): 60 s on 16 vCPUs (Intel Xeon).", "Together these used 57 vCPU-minutes."]}}